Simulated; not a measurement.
{"series": "Zr adatoms on α-quartz SiO₂(0001), with different endings", "what_changes": "the surface's ending", "about": "These values are gathered from the members' own records, and the series may have further members that aren't given here. A pair of members is compared in the methods that have both. The methods disagree on it if two put it in opposite orders, each by more than any stated margin, and it's otherwise too close to tell if one is within that margin. Signs are counted likewise. A percentage is null where the mean size is within the margin. Agreement between methods doesn't show that they're right.", "quantities": [{"quantity": "adsorption energy, in eV", "methods_and_checks": ["Plane-wave PAW in the DFT code. Sites and paths were searched on a learned potential that was corrected to each member's first method, and were converged in every semilocal one, while any hybrid's values are single points. An adsorption energy is from the clean slab and the free atom, and is negative where the atom binds. Against 26 measured adsorption energies of metal atoms, nearly all on metals, r²SCAN+rVV10's median error is 26% (0.53 eV; always guessing the measured median gives 15%), and it binds too strongly in 21. That misses our mark of 10%."], "members": [{"member": "bare α-quartz SiO₂(0001), closed by siloxane bridges", "note": "Its own record lists a doubt.", "r²SCAN+rVV10": -0.445, "rev-vdW-DF2": -0.464, "PBEsol": -0.491, "HSE06+D3(BJ)": -0.492}, {"member": "α-quartz SiO₂(0001) with 9.7 geminal silanols per nm²", "note": "Its own record lists a doubt, and the adatom is only metastable on the surface. A rearranged structure has an adsorption energy of -7.93 eV in r²SCAN+rVV10. Its lowest site has opened a bond of the surface's caps.", "r²SCAN+rVV10": -4.149, "rev-vdW-DF2": -4.257, "PBEsol": -4.361, "HSE06+D3(BJ)": -4.259}], "agreement": {"margin": 0.02, "all methods": {"on_each_member's_sign": {"agree": 2, "disagree": 0}, "on_each_pair's_order": {"agree": 1, "disagree": 0}}, "rev-vdW-DF2 against r²SCAN+rVV10": {"on_each_member's_sign": {"agree": 2, "disagree": 0}, "on_each_pair's_order": {"agree": 1, "disagree": 0}, "mean_difference": -0.0635, "mean_absolute_difference_as_percent_of_the_mean_size": 2.8, "mean_absolute_difference_in_changes_between_members_as_percent_of_their_mean_size": 2.4}, "PBEsol against r²SCAN+rVV10": {"on_each_member's_sign": {"agree": 2, "disagree": 0}, "on_each_pair's_order": {"agree": 1, "disagree": 0}, "mean_difference": -0.129, "mean_absolute_difference_as_percent_of_the_mean_size": 5.6, "mean_absolute_difference_in_changes_between_members_as_percent_of_their_mean_size": 4.5}, "HSE06+D3(BJ) against r²SCAN+rVV10": {"on_each_member's_sign": {"agree": 2, "disagree": 0}, "on_each_pair's_order": {"agree": 1, "disagree": 0}, "mean_difference": -0.0785, "mean_absolute_difference_as_percent_of_the_mean_size": 3.4, "mean_absolute_difference_in_changes_between_members_as_percent_of_their_mean_size": 1.7}}}]}